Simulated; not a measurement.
{"formula": "ErNi2Si2", "space_group": "I4/mmm", "property": "optical response and colour of a metal", "method": {"name": "r²SCAN", "program": "our DFT code", "known_error": "In our tests on 21 metals, its reflectance near 633 nm missed the measured one by 4 percentage points in the median, but by 19 to 28 in copper, TiN and AuAl₂, and in an earlier test by 38 in VN."}, "notes": ["The spectrum is that of independent particles, without local fields or spin–orbit coupling. The free electrons' damping isn't calculated, but taken as 0.1 eV. The transitions between bands are smeared by 0.1 eV, and their lifetimes, which would smooth peaks and dips, are left out.", "A reflectance is a flat surface's at normal incidence, and the colour is that of its mirror reflection in daylight. They and ε are means over polarisations. The film is free-standing and has that mean ε, and the sunlight is AM1.5G. The sphere is far smaller than the wavelength, and a value for a range is a mean over photon energy.", "The 4f electrons of Er are held in the core, so every transition from or to them is missing.", "The lowest plasmon is taken as the first energy at which ε₁ rises through zero with an ε₂ under 2, or under 5 if that zero is sharp. The strongest peak of energy loss can lie far higher. Over 8 eV ε₁ often grazes zero, so the plasmon can be many eV wide, and another zero could have counted. Its energy hasn't been tested against measurement.", "The remaining notes are on the crystal's structure and ground state.", "Er is calculated as trivalent, with its 4f electrons held in the core, so their moment and levels are left out. Its PAW file is pslibrary's, regenerated with an added f projector that was set by agreement with VASP."], "values": {"unscreened_plasma_energy_of_free_electrons_eV": 5.15, "least_unscreened_plasma_energy_over_polarisations_eV": 4.64, "polarisation_of_plasmon_and_onset": "along c", "lowest_plasmon_eV": 17.21, "interband_onset_eV": null, "reflectance_percent": {"450 nm": 38, "550 nm": 41, "633 nm": 50, "650 nm": 52}, "permittivity_at_633_nm": {"ε1": -2.0, "ε2": 9.8}, "interband_ε2": {"0.5 eV": 51, "0.75 eV": 43, "1 eV": 25, "1.25 eV": 16, "1.5 eV": 13, "2 eV": 9.5, "3 eV": 9.9, "5 eV": 7.8}, "plasmonic_quality_−ε1/ε2_at_633_nm": 0.2, "colour_CIELAB": {"L*": 71, "a*": 7, "b*": 5, "C*": 9}, "sunlight_absorbed_by_an_opaque_piece_percent": 42, "daylight_through_a_10_nm_film_percent": 42, "width_of_hyperbolic_range_eV": 0.0, "absorption_of_a_small_sphere_in_water_um2_per_um3": {"400 to 700 nm": 22, "700 to 1350 nm": 6.8}, "mean_interband_ε2_from_800_to_2500_nm": 28}, "structure": {"cell": {"a": 3.918, "c": 9.45}, "sites": [["Er", "2a", 0, 0, 0], ["Ni", "4d", 0, 0.5, 0.25], ["Si", "4e", 0, 0, 0.3732]], "relaxed_in": "r²SCAN", "starting_structure": "a measured one from the Crystallography Open Database"}, "ground_state": {"method": "r²SCAN", "program": "our DFT code", "energy_above_hull_meV_per_atom": 0, "magnetic_order_without_4f_moments": "none"}, "notes_on_the_results": {"notes": ["The free electrons' plasma energy is 5.15 eV (4.6 across c and 6.0 along c). The plasmon is given for light polarised along c, where the crystal conducts best. That polarisation's ε₁ first rises through zero at 2.31 eV, but with an ε₂ of 5.5 that is too damped to count as a plasmon. The lowest zero that is sharp, or has little loss, is the plasmon at 17.21 eV.", "Up to 8 eV, the mean ε₂ of the transitions between bands has a local peak of 9.5 at 6.4 eV. For light polarised along c, the ε₂ of the transitions between bands is already over 1 at 0.3 eV, the lowest energy that is looked at, so no onset is given. A clear window, in which it stays under 1 just above the plasmon, is looked for only where the plasmon lies under 5 eV.", "At 633 nm, by axis, ε is −0.46 + 12i across c and −5.0 + 5.9i along c. Depending on the polarisation, it reflects 46% across c and 57% along c, a contrast of 12 points by the unrounded values.", "Between 0.5 and 5 eV, a small sphere of it in water absorbs with its most prominent peak at 2.16 eV, where its cross-section for each volume is 25 μm² per μm³ and ε is −1.9 + 5.7i for the polarisation that absorbs most. By 5 eV that cross-section has risen further, to 49. The sphere's plasmon needs ε₁ near −3.5 and a small ε₂.", "From 2.11 eV to 2.30 eV, ε₁ is negative for one polarisation and positive for another, and that is the widest of several such stretches. But to count as hyperbolic it has to be larger in size than ε₂ in both, and no such range is 0.05 eV wide. Within that stretch it comes nearest at 2.28 eV, where ε is 0.76 + 11i across c and −0.36 + 5.5i along c."]}, "run_times": {"this_property": ["Our DFT code, r²SCAN single point with independent-particle optics (5 atoms, 864 k-points, 38 empty bands): 4.6 min on 4 vCPUs (Intel Xeon)."]}}